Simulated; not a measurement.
{"formula": "Mg2Au3Zn2", "space_group": "Cmmm", "property": "Bader charges", "method": {"name": "r²SCAN, with Bader's analysis of the density", "program": "our DFT code", "known_error": "In our tests on over 100 crystals, our DFT code's and VASP's mean charges of an element differed by 0.01 e in the median, and by about 0.3 e at most, in perchlorates, where our DFT code's match a calculation with all the electrons."}, "notes": ["Sites are numbered by element in the order of the structure's list, and are given only where an element's atoms differ by 0.05 e or more.", "A Bader charge is not an oxidation state: in a salt it's usually smaller, and in an alloy it also counts how the atoms share the space.", "Our own script averages the atoms' charges, and gives any maximum of the density on a bond between two like atoms of a non-metal or metalloid to those atoms.", "Electrons between the atoms, as in an electride, count as an atom's unless the density has a maximum there.", "The values leave out spin–orbit coupling."], "structure": {"cell": {"a": 3.043, "b": 23.452, "c": 3.366}, "sites": [["Mg", "4i", 0, 0.0719, 0], ["Au", "2c", 0.5, 0, 0.5], ["Au", "4j", 0, 0.3561, 0.5], ["Zn", "4i", 0, 0.2063, 0]], "relaxed_in": "r²SCAN", "starting_structure": "a calculated one from the Alexandria database"}, "values": {"mean_charges_e": {"Mg": 1.62, "Au": -1.3, "Zn": 0.32}, "charges_of_unlike_sites_e": {"Au1": -1.62, "Au2": -1.13}, "mean_basin_volumes_Å3": {"Mg": 5.6, "Au": 26.4, "Zn": 14.9}}, "ground_state": {"method": "r²SCAN", "program": "our DFT code", "energy_above_hull_meV_per_atom": 55, "magnetic_order": "none"}, "run_times": {"this_property": ["Our DFT code, r²SCAN single point with Bader charges (7 atoms, 960 k-points): 32 s on 4 vCPUs (AMD EPYC)."]}}